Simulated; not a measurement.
{"formula": "HgGeSe", "space_group": "P2_1/m", "property": "phonon spectrum", "method": {"name": "harmonic phonons by finite displacements in r²SCAN+rVV10", "program": "Our DFT code for the forces and phonopy 4.13 for the interpolation, with our own scripts for the force constants and sums", "known_error": "In our tests of r²SCAN, 11 of 136 crystals with a measured structure had an imaginary mode, and in 7 crystals whose lowest mode was at 20i to 73i cm⁻¹, VASP's lay within 9 cm⁻¹ of it."}, "notes": ["The force constants are from frozen waves at 8 distinct wavevectors, on a superlattice that is at least 7 Å across. The softest waves were calculated again with more k-points. One further wave was calculated apart, and the interpolation doesn't use it.", "The electrons are smeared by 0.15 eV, which weakens any anomaly that comes from the Fermi surface.", "The k-points can move a metal's low modes far: in our tests a denser mesh raised one by half in one metal, and made a large imaginary one real in another.", "Wavevectors q are in the reciprocal axes of the conventional cell.", "The values leave out spin–orbit coupling."], "caution": "Some of these results are doubtful; see the notes after them.", "structure": {"cell": {"a": 4.224, "b": 3.904, "c": 8.849, "beta": 89.88}, "sites": [["Hg", "2e", 0.2521, 0.25, 0.474], ["Ge", "2e", 0.1779, 0.25, 0.1488], ["Se", "2e", 0.232, 0.25, 0.8503]], "relaxed_in": "r²SCAN+rVV10", "starting_structure": "a calculated one from the Alexandria database"}, "values": {"has_imaginary_modes": null, "highest_frequency_cm-1": 212, "optical_frequencies_at_gamma_cm-1": [13, 16, 36, 57, 67, 81, 95, 95, 106, 116, 116, 125, 148, 164, 174], "frequencies_at_zone_boundary_cm-1": {"q = (0, 0, 1/2)": [10, 10, 13, 13, 22, 52, 59, 67, 67, 93, 100, 106, 114, 116, 125, 161, 169, 176], "q = (1/2, 1/2, 0)": [13, 13, 32, 32, 65, 65, 80, 80, 95, 95, 110, 110, 112, 112, 135, 135, 156, 156], "q = (1/2, 1/2, 1/2)": [14, 14, 39, 39, 65, 65, 78, 78, 98, 98, 108, 108, 112, 112, 135, 135, 165, 165], "q = (1/2, 0, 0)": [26, 40, 56, 60, 64, 69, 75, 78, 79, 80, 90, 118, 131, 152, 155, 156, 201, 212], "q = (1/2, 0, 1/2)": [34, 37, 56, 60, 63, 73, 76, 78, 79, 80, 84, 122, 138, 155, 159, 160, 203, 210], "q = (0, 1/2, 0)": [35, 35, 68, 68, 74, 74, 82, 82, 91, 91, 110, 110, 131, 131, 170, 170, 194, 194], "q = (0, 1/2, 1/2)": [38, 38, 68, 68, 76, 76, 80, 80, 90, 90, 112, 112, 140, 140, 171, 171, 195, 195]}, "dispersion_cm-1": {"(ζ, 0, 0)": {"ζ = 0": [0, 0, 0, 13, 16, 36, 57, 67, 81, 95, 95, 107, 116, 116, 125, 148, 164, 174], "ζ = 1/8*": [9, 17, 18, 24, 29, 39, 61, 64, 82, 93, 105, 108, 116, 124, 125, 149, 171, 180], "ζ = 1/4*": [18, 30, 32, 39, 49, 51, 68, 68, 82, 86, 101, 118, 127, 129, 140, 150, 185, 194], "ζ = 3/8*": [24, 38, 47, 51, 63, 66, 75, 76, 76, 82, 94, 118, 130, 147, 151, 153, 197, 207], "ζ = 1/2": [26, 40, 56, 60, 64, 69, 75, 78, 79, 80, 90, 118, 131, 152, 155, 156, 201, 212]}, "(0, ζ, 0)": {"ζ = 0": [0, 0, 0, 13, 16, 36, 57, 67, 81, 95, 95, 107, 116, 116, 125, 148, 164, 174], "ζ = 1/8*": [6, 18, 19, 20, 38, 46, 53, 77, 89, 95, 104, 113, 116, 124, 126, 150, 164, 174], "ζ = 1/4*": [24, 28, 35, 42, 49, 57, 81, 82, 91, 96, 109, 113, 126, 133, 145, 157, 171, 178], "ζ = 3/8*": [33, 33, 52, 62, 66, 71, 82, 85, 89, 96, 110, 114, 128, 134, 163, 166, 187, 188], "ζ = 1/2": [35, 35, 68, 68, 74, 74, 82, 82, 91, 91, 110, 110, 131, 131, 170, 170, 194, 194]}, "(0, 0, ζ)": {"ζ = 0": [0, 0, 0, 13, 16, 36, 57, 67, 81, 95, 95, 107, 116, 116, 125, 148, 164, 174], "ζ = 1/8*": [3, 4, 10, 13, 15, 36, 57, 67, 80, 95, 96, 106, 115, 115, 125, 152, 164, 175], "ζ = 1/4*": [6, 7, 13, 15, 18, 39, 58, 67, 77, 94, 97, 106, 115, 116, 124, 158, 164, 175], "ζ = 3/8*": [9, 9, 13, 14, 21, 46, 59, 67, 71, 94, 99, 106, 114, 116, 125, 161, 167, 176], "ζ = 1/2": [10, 10, 13, 13, 22, 52, 59, 67, 67, 93, 100, 106, 114, 116, 125, 161, 169, 176]}}, "density_of_states": {"bin_width_cm-1": 20, "percent_of_modes": [4, 11, 11, 13, 13, 15, 10, 8, 9, 4, 1], "percent_imaginary": 1.3}, "mean_frequency_cm-1": null, "zero_point_energy_meV_per_atom": null, "vibrational_entropy_J_per_K_mol_atoms": null, "isochoric_heat_capacity_J_per_K_mol_atoms": null}, "ground_state": {"method": "r²SCAN+rVV10", "program": "our DFT code", "energy_above_hull_meV_per_atom": 70, "magnetic_order": "none"}, "notes_on_the_results": {"notes": ["It isn't settled whether any mode is imaginary. Although no mode is imaginary at the wavevectors that were calculated, the interpolation makes 1.3% of the modes between them imaginary, down to 15i cm⁻¹. Calculated directly at q = (1/4, 1/4, 0), where it gave 15i, the lowest mode is 7 cm⁻¹. At its other dips, calculated directly, the lowest mode is 9 cm⁻¹ at q = (1/8, 1/8, 1/2).", "The zone's boundary is listed only where a wave doubles the cell. The softest mode there has 100% of its kinetic energy on Hg, and moves the atoms mostly along b. Hg moves furthest.", "The sums over the modes don't count as values, since they need every mode to be real, which is in doubt. With every imaginary mode, which is 1.3% of all, taken as a real one of the same size, the sums over the zone give a mean frequency of 96 cm⁻¹, a zero-point energy of 17.8 meV per atom, and at 298 K an entropy of 49.4 and a heat capacity of 24.4 J/(K·mol of atoms).", "The dispersion's lines are in the reciprocal axes of the conventional cell, and run from Γ up to the wave that doubles the primitive cell. A point with * is interpolated, which is least sure for the lowest branches, and can make a real mode imaginary. On a superlattice under 10 Å across, a low mode with * can be off by half or more, as one was in our test of HfVGe. Here the interpolation may well make the lowest modes too soft.", "The remaining notes are on the crystal's structure and ground state.", "The crystal's relaxation moved far from the starting structure."]}, "run_times": {"this_property": ["Our DFT code, r²SCAN+rVV10 single point, 88 runs: from 11 s (6 atoms, 640 k-points) to 5.5 min (48 atoms, 84 k-points) on 16 vCPUs, summing to 2.2 h.", "phonopy, phonon spectrum and thermal properties from given force constants (6 atoms): 1 s on 4 vCPUs (Intel Xeon).", "phonopy, phonon density of states from given force constants (6 atoms): 1 s on 4 vCPUs (Intel Xeon).", "phonopy, phonon dispersion from given force constants (6 atoms): 1 s on 4 vCPUs (Intel Xeon).", "Together these used 36 vCPU-hours."]}}